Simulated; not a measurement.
{"formula": "C6H14Cl2N2O2Pt", "space_group": "Pc", "property": "Bader charges", "method": {"name": "r²SCAN+rVV10, with Bader's analysis of the density", "program": "our DFT code", "known_error": "In our tests on over 100 crystals, our DFT code's and VASP's mean charges of an element differed by 0.01 e in the median, and by about 0.3 e at most, in perchlorates, where our DFT code's match a calculation with all the electrons."}, "notes": ["Sites are numbered by element in the order of the structure's list, and are given only where an element's atoms differ by 0.05 e or more.", "A Bader charge is not an oxidation state: in a salt it's usually smaller, and in an alloy it also counts how the atoms share the space.", "Our own script averages the atoms' charges, and gives any maximum of the density on a bond between two like atoms of a non-metal or metalloid to those atoms.", "The values leave out spin–orbit coupling.", "The remaining notes are on the crystal's structure and ground state.", "In a crystal of molecules, the gap in r²SCAN+rVV10 was typically 35 to 45% narrower than by G₀W₀ in our tests.", "With spin–orbit coupling a gap in r²SCAN+rVV10 is usually too narrow, so it needn't be nearer the real one than the gap without."], "caution": "The crystal's structure or ground state is in some doubt; see the notes after the results.", "values": {"mean_charges_e": {"N": -0.67, "H": 0.13, "Pt": 0.75, "C": 0.21, "O": -0.73, "Cl": -0.52}, "charges_of_unlike_sites_e": {"H1": 0.11, "H2": 0.01, "H3": 0.04, "H4": 0.07, "H5": 0.08, "H6": 0.03, "H7": 0.03, "H8": 0.04, "H9": 0.06, "H10": 0.62, "H11": 0.58, "H12": 0.03, "H13": 0.02, "H14": 0.12, "C1": -0.03, "C2": 0.61, "C3": 0.04, "C4": 0.64, "C5": -0.01, "C6": 0.03}, "mean_basin_volumes_Å3": {"N": 10.3, "H": 5.7, "Pt": 21.3, "C": 9.1, "O": 15.9, "Cl": 29.5}}, "structure": {"cell": {"a": 4.238, "b": 10.364, "c": 12.509, "beta": 103.48}, "sites": [["N", "2a", 0, 0.1143, 0], ["N", "2a", 0.3489, 0.2905, 0.2869], ["H", "2a", 0.0808, 0.2003, 0.3741], ["H", "2a", 0.0963, 0.2431, 0.5713], ["H", "2a", 0.1944, 0.4341, 0.7968], ["H", "2a", 0.241, 0.4418, 0.4703], ["H", "2a", 0.3854, 0.2973, 0.9666], ["H", "2a", 0.4359, 0.2198, 0.8458], ["H", "2a", 0.3986, 0.3422, 0.6518], ["H", "2a", 0.504, 0.195, 0.5965], ["H", "2a", 0.6319, 0.3814, 0.4843], ["H", "2a", 0.6351, 0.3802, 0.2163], ["H", "2a", 0.687, 0.0082, 0.4249], ["H", "2a", 0.8653, 0.3963, 0.8565], ["H", "2a", 0.9165, 0.3131, 0.7379], ["H", "2a", 0.9466, 0.0851, 0.836], ["Pt", "2a", 0.1712, 0.2002, 0.1463], ["C", "2a", 0.0437, 0.3559, 0.8156], ["C", "2a", 0.0581, 0.144, 0.907], ["C", "2a", 0.256, 0.2555, 0.8889], ["C", "2a", 0.262, 0.2752, 0.3774], ["C", "2a", 0.3438, 0.2787, 0.5805], ["C", "2a", 0.3811, 0.3516, 0.4786], ["O", "2a", 0.5748, 0.3867, 0.2876], ["O", "2a", 0.7922, -0.0106, 0.5019], ["Cl", "2a", 0.4214, 0.0153, 0.226], ["Cl", "2a", 0.9091, 0.3923, 0.0866]], "relaxed_in": "r²SCAN+rVV10", "starting_structure": "a measured one from the Crystallography Open Database"}, "ground_state": {"method": "r²SCAN+rVV10", "program": "our DFT code", "energy_above_hull_meV_per_atom": 320, "magnetic_order": "none"}, "notes_on_the_results": {"notes": ["The remaining notes are on the crystal's structure and ground state.", "The crystal's relaxation moved far from the starting structure.", "Its volume ends 6% smaller than in the measured structure from which it began. The calculation leaves out thermal and zero-point expansion."]}, "run_times": {"this_property": ["Our DFT code, r²SCAN+rVV10 single point with Bader charges (54 atoms, 84 k-points): 45 s on 16 vCPUs (AMD EPYC)."]}}